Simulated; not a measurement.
{"material": "Ge/Si on Si₀.₂₁₈₇₅Ge₀.₇₈₁₂₅(001)", "family": "junctions of silicon, germanium and tin", "design": {"substrate": "Si0.21875Ge0.78125", "face": "001", "first": "Ge", "second": "Si"}, "junction": "Ge/Si on Si₀.₂₁₈₇₅Ge₀.₇₈₁₂₅(001)", "substrate": "Si0.21875Ge0.78125", "face": "001", "method": "VASP. Each layer is strained to the substrate's lattice and relaxed in r²SCAN+rVV10. Its band edges are HSE06's, plus the shift that spin–orbit coupling gives the valence edge in r²SCAN. A superlattice of the two, relaxed in r²SCAN, lines them up. An alloy's conduction edge is the centre of its lowest unfolded valley.", "check_against_measurements": {"summary": "Against 19 measured junctions on (001), the barrier for holes missed by 0.10 eV on average, which passed narrowly. Most were measured by only one laboratory each, 17 have pure silicon as one side, and only three differ in tin, by up to 10%. The four barriers for electrons all join silicon to alloys with at most 35% germanium, so those in germanium-rich or tin alloys are unchecked, as are junctions of germanium with its tin alloys, the (110) face and the gaps.", "properties": {"barrier for holes": {"bar": "met", "least_change_taken_as_resolved": "0.2 eV"}, "barrier for electrons": {"bar": "missed, with only four measured junctions against the six needed, though those were 0.05 eV off on average", "least_change_taken_as_resolved": "0.2 eV"}}}, "limits": "The atoms are at rest and the interfaces abrupt. Each layer is taken as coherent and uniform, whether or not it could be grown so. This method's gaps are mostly too small, by up to about 0.3 eV in cubic III–V compounds, 0.5 in cubic II–VI ones and 0.9 in ZnO, so it can close a narrow gap that is really open.", "definition": "A barrier is the step in energy that a carrier meets in passing from the first layer into the second, as the mean of the superlattice's two interfaces. For electrons it is the second layer's conduction edge less the first's, and for holes the first layer's valence edge less the second's.", "barriers_eV": {"HSE06": {"electrons": -0.734, "holes": 0.54}, "HSE06 with spin–orbit coupling": {"electrons": -0.734, "holes": 0.635}}, "alignment_as_calculated": "of type III (a broken gap), with electrons in the second layer and holes in the first, whose edges overlap by 0.03 eV (within the method's error of touching)", "first_layer": {"material": "Ge", "cell": "four atoms", "unstrained_a_by_Vegards_law_A": 5.65, "mean_strain_in_plane_percent": -0.85, "strain_along_growth_axis_percent": 0.64, "mean_tensile_stress_in_plane_GPa": -1.3, "mean_bond_lengths_A": {"Ge–Ge": 2.438}, "band_gap_eV": {"HSE06": 0.804, "HSE06 with spin–orbit coupling": 0.708}, "HSE06_valleys_above_conduction_edge_eV": {"L": [0.0, 0.0, 0.0, 0.0], "Δ": [0.14, 0.14, 0.29], "Γ": [0.16], "X": [0.35, 0.35, 0.47]}, "r2SCAN_splitting_of_top_two_valence_bands_eV": 0.07, "structure_before_relaxing": {"cell_A": [[3.961, 0.0, 0.0], [0.0, 3.961, 0.0], [0.0, 0.0, 5.695]], "symbols": ["Ge", "Ge", "Ge", "Ge"], "positions_A": [[0.0, 0.0, 0.712], [1.981, 0.0, 2.136], [1.981, 1.981, 3.56], [0.0, 1.981, 4.984]]}, "structure_after_relaxing": {"cell_A": [[3.961, 0.0, 0.0], [0.0, 3.961, 0.0], [0.0, 0.0, 5.686]], "symbols": ["Ge", "Ge", "Ge", "Ge"], "positions_A": [[0.0, -0.0, 0.711], [1.981, 0.0, 2.132], [1.981, 1.981, 3.554], [-0.0, 1.981, 4.976]]}}, "second_layer": {"material": "Si", "cell": "four atoms", "unstrained_a_by_Vegards_law_A": 5.432, "mean_strain_in_plane_percent": 3.13, "strain_along_growth_axis_percent": -2.4, "mean_tensile_stress_in_plane_GPa": 5.3, "mean_bond_lengths_A": {"Si–Si": 2.383}, "band_gap_eV": {"HSE06": 0.611, "HSE06 with spin–orbit coupling": 0.61}, "HSE06_valleys_above_conduction_edge_eV": {"Δ": [0.51, 0.51, 0.0], "X": [0.64, 0.64, 0.2], "L": [1.12, 1.12, 1.12, 1.12], "Γ": [2.31]}, "r2SCAN_splitting_of_top_two_valence_bands_eV": 0.368, "structure_before_relaxing": {"cell_A": [[3.961, 0.0, 0.0], [0.0, 3.961, 0.0], [0.0, 0.0, 5.277]], "symbols": ["Si", "Si", "Si", "Si"], "positions_A": [[0.0, 0.0, 0.66], [1.981, 0.0, 1.979], [1.981, 1.981, 3.298], [0.0, 1.981, 4.617]]}, "structure_after_relaxing": {"cell_A": [[3.961, 0.0, 0.0], [0.0, 3.961, 0.0], [0.0, 0.0, 5.302]], "symbols": ["Si", "Si", "Si", "Si"], "positions_A": [[-0.0, 0.0, 0.663], [1.981, -0.0, 1.988], [1.981, 1.981, 3.314], [0.0, 1.981, 4.639]]}}, "superlattice_before_relaxing": {"cell_A": [[3.961, 0.0, 0.0], [0.0, 3.961, 0.0], [0.0, 0.0, 32.964]], "symbols": ["Ge", "Ge", "Ge", "Ge", "Ge", "Ge", "Ge", "Ge", "Ge", "Ge", "Ge", "Ge", "Si", "Si", "Si", "Si", "Si", "Si", "Si", "Si", "Si", "Si", "Si", "Si"], "positions_A": [[3.961, 3.961, 0.711], [1.981, 3.961, 2.132], [1.981, 1.981, 3.554], [3.961, 1.981, 4.976], [3.961, 3.961, 6.397], [1.981, 3.961, 7.819], [1.981, 1.981, 9.24], [3.961, 1.981, 10.662], [3.961, 3.961, 12.083], [1.981, 3.961, 13.505], [1.981, 1.981, 14.927], [3.961, 1.981, 16.348], [3.961, 3.961, 17.722], [1.981, 3.961, 19.047], [1.981, 1.981, 20.373], [3.961, 1.981, 21.698], [3.961, 3.961, 23.023], [1.981, 3.961, 24.349], [1.981, 1.981, 25.674], [3.961, 1.981, 27.0], [3.961, 3.961, 28.325], [1.981, 3.961, 29.65], [1.981, 1.981, 30.976], [3.961, 1.981, 32.301]]}, "superlattice_after_relaxing": {"cell_A": [[3.961, 0.0, 0.0], [0.0, 3.961, 0.0], [0.0, 0.0, 32.964]], "symbols": ["Ge", "Ge", "Ge", "Ge", "Ge", "Ge", "Ge", "Ge", "Ge", "Ge", "Ge", "Ge", "Si", "Si", "Si", "Si", "Si", "Si", "Si", "Si", "Si", "Si", "Si", "Si"], "positions_A": [[3.961, 3.961, 0.694], [1.981, 3.961, 2.123], [1.981, 1.981, 3.546], [3.961, 1.981, 4.969], [3.961, 3.961, 6.393], [1.981, 3.961, 7.817], [1.981, 1.981, 9.242], [3.961, 1.981, 10.666], [3.961, 3.961, 12.09], [1.981, 3.961, 13.513], [1.981, 1.981, 14.936], [3.961, 1.981, 16.365], [3.961, 3.961, 17.734], [1.981, 3.961, 19.052], [1.981, 1.981, 20.376], [3.961, 1.981, 21.7], [3.961, 3.961, 23.025], [1.981, 3.961, 24.349], [1.981, 1.981, 25.674], [3.961, 1.981, 26.998], [3.961, 3.961, 28.322], [1.981, 3.961, 29.647], [1.981, 1.981, 30.971], [3.961, 1.981, 32.289]]}, "run_times": ["r²SCAN+rVV10 relaxation of a strained layer in VASP, 2 runs (4 atoms): 136 to 154 s each on 16 vCPUs (AMD EPYC).", "r²SCAN and HSE06 levels of a strained layer in VASP, 2 runs (4 atoms): 29 to 148 s each on 16 vCPUs (Intel Xeon).", "r²SCAN levels of a strained layer, without and with spin–orbit coupling, in VASP, 2 runs (4 atoms): 34 to 59 s each on 16 vCPUs (AMD EPYC).", "r²SCAN relaxation of the superlattice in VASP (24 atoms): 389 s on 16 vCPUs (AMD EPYC)."]}